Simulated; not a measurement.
{"formula": "TiPdCu2Zn", "space_group": "P2_1/m", "property": "Bader charges", "method": {"name": "r²SCAN, with Bader's analysis of the density", "program": "our DFT code", "known_error": "In our tests on over 100 crystals, our DFT code's and VASP's mean charges of an element differed by 0.01 e in the median, and by about 0.3 e at most, in perchlorates, where our DFT code's match a calculation with all the electrons."}, "notes": ["Sites are numbered by element in the order of the structure's list, and are given only where an element's atoms differ by 0.05 e or more.", "A Bader charge is not an oxidation state: in a salt it's usually smaller, and in an alloy it also counts how the atoms share the space.", "Our own script averages the atoms' charges, and gives any maximum of the density on a bond between two like atoms of a non-metal or metalloid to those atoms.", "Electrons between the atoms, as in an electride, count as an atom's unless the density has a maximum there."], "caution": "The crystal's structure or ground state is in some doubt; see the notes after the results.", "structure": {"cell": {"a": 5.786, "b": 3.84, "c": 6.068, "beta": 92.71}, "sites": [["Ti", "2e", 0.2375, 0.25, 0.2663], ["Pd", "2e", 0.0523, 0.25, 0.8426], ["Cu", "2e", 0.4571, 0.25, 0.6511], ["Cu", "2e", 0.8344, 0.25, 0.4464], ["Zn", "2e", 0.6494, 0.25, 0.0523]], "relaxed_in": "r²SCAN", "starting_structure": "a calculated one from the Alexandria database"}, "values": {"mean_charges_e": {"Ti": 1.42, "Pd": -0.76, "Cu": -0.33, "Zn": 0.0}, "charges_of_unlike_sites_e": {"Cu1": -0.38, "Cu2": -0.27}, "mean_basin_volumes_Å3": {"Ti": 10.0, "Pd": 17.3, "Cu": 13.4, "Zn": 13.3}}, "ground_state": {"method": "r²SCAN", "program": "our DFT code", "energy_above_hull_meV_per_atom": 65, "magnetic_order": "ferromagnetic", "kind_of_order_is_decided_in_this_method": false}, "notes_on_the_results": {"notes": ["The remaining notes are on the crystal's structure and ground state.", "The magnetic order is undecided, since the lowest states are too close to rank with confidence. DFT often gives a metal weak moments that the real one lacks, so this one's may not be real."]}, "run_times": {"this_property": ["Our DFT code, r²SCAN single point with Bader charges (10 atoms, 648 k-points, spin-polarised): 64 s on 16 vCPUs (AMD EPYC)."]}}